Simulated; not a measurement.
{"formula": "La3Pt2Si2N3", "space_group": "I4/mmm", "property": "surface energy and work function", "of": {"face": "(0 0 1)", "terminations": ["N, with La at 0.09 Å beneath it as cut", "LaN, with N at 2.45 Å beneath it as cut"]}, "method": {"name": "r²SCAN on a slab", "program": "dft", "known_error": "In our r²SCAN tests, work functions were 0.2 eV too low on average and up to 0.7 (37 faces of 16 crystals), and five elements' mean surface energies within 21% of measurement; compounds' are untested."}, "notes": ["The surface stress is rough: in our test on one face of a metal, it went from 0.8 to 1.9 N/m with the mesh and the thickness.", "The slab's two sides differ, so its energy and stress are their means, and any pair of numbers is in the order of the terminations.", "The slab is bare and stoichiometric. A learned potential (PET-OMat) chose its cut and starting positions, from which r²SCAN relaxed it, with its middle held. A reconstruction may have been missed, and no other thickness was tried.", "The values leave out spin–orbit coupling."], "values": {"mean_surface_energy_J_per_m2": 1.03, "work_function_eV": [1.83, 1.45], "mean_tensile_surface_stress_averaged_over_directions_N_per_m": 1.8, "outer_atoms_move_out_from_slab_middle_A": [{"N": 0.0}, {"La": -0.05, "N": -0.19}]}, "structure": {"cell": {"a": 3.922, "c": 22.356}, "sites": [["La", "2a", 0, 0, 0], ["La", "4e", 0, 0, 0.3861], ["Pt", "4d", 0, 0.5, 0.25], ["Si", "4e", 0, 0, 0.1867], ["N", "2b", 0, 0, 0.5], ["N", "4e", 0, 0, 0.1096]], "relaxed_in": "r²SCAN", "starting_structure": "a calculated one, made by putting other elements into a structure from the Materials Project or the Crystallography Open Database and relaxing it with the learned potential PET-OMat", "slab": {"atoms": 10, "thickness_A": 11.2, "surface_cell": {"a": 3.92, "b": 3.92, "gamma": 90.0}}}, "ground_state": {"method": "r²SCAN", "program": "dft", "energy_above_hull_meV_per_atom": 42, "magnetic_order": "none"}, "notes_on_the_results": {"notes": ["The cut breaks 26.0 La–La (3.76 Å) and 13.0 La–N (2.45 to 2.55 Å) bonds per nm², for the two new faces together."]}, "run_times": {"this_property": ["The learned potential PET-OMat, first guess at the structure, which DFT may not use (10 atoms): 9 s on 4 vCPUs (AMD EPYC).", "The learned potential PET-OMat, screening and relaxations of candidate slabs, 3 runs (at most 112 atoms): from 49 s (1 face) to 4.0 min (14 faces) on 16 vCPUs, summing to 6.0 min.", "r²SCAN relaxation in a fixed cell, 4 runs (cell with vacuum): from 24 s (10 atoms, 100 k-points, 5 steps) to 6.5 min (60 atoms, 20 k-points, 8 steps) on 16 vCPUs (Intel Xeon), summing to 11 min.", "r²SCAN single point, 8 runs: from 27 s (10 atoms, 196 k-points, cell with vacuum) to 4.9 min (60 atoms, 35 k-points, cell with vacuum) on 16 vCPUs (Intel Xeon), summing to 12 min.", "Together these used 7.5 vCPU-hours.", "These runs were for 4 cuts of its faces together."]}}